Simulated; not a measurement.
{"formula": "Zn2GaPN4", "space_group": "I-4", "property": "self-trapping of a carrier as a small polaron", "of": {"carrier": "electron"}, "method": {"name": "r²SCAN supercell at one k-point, searched from several distortions in PBEsol, with the carrier's self-interaction avoided by taking its energy from an orbital of the distorted, neutral cell and its forces from a run with a twentieth of it", "program": "VASP 6.6.1, with our DFT code for the permittivities", "known_error": "In 34 cases in oxides and halides, of which only three were free holes, it agreed with measurement on whether a carrier traps itself."}, "notes": ["A starting distortion around a single atom was calculated for Zn and Ga, and for no other element.", "Only a few of the crystal's bonds and sites were distorted, so a trap elsewhere isn't ruled out.", "The remaining notes are on the crystal's structure and ground state.", "The gap in r²SCAN is typically 20 to 30% too narrow, by our tests."], "caution": "The crystal's structure or ground state is in some doubt; see the notes after the results.", "structure": {"cell": {"a": 4.471, "c": 8.479}, "sites": [["Zn", "2a", 0, 0, 0], ["Zn", "2c", 0, 0.5, 0.25], ["Ga", "2b", 0, 0, 0.5], ["P", "2d", 0, 0.5, 0.75], ["N", "8g", 0.2047, 0.7216, 0.6363]], "relaxed_in": "r²SCAN", "starting_structure": "a calculated one from the Alexandria database"}, "values": {"trapping_energy_eV": 0.0}, "ground_state": {"method": "r²SCAN", "program": "our DFT code", "energy_above_hull_meV_per_atom": 12, "magnetic_order": "none"}, "notes_on_the_results": {"notes": ["The supercell has 80 atoms, and its images lie 9.6 Å apart. In that cell, at one mean-value k-point, away from Γ, VASP relaxed four starting distortions with PBEsol, in which none bound the electron, and then the likeliest of them with r²SCAN. In r²SCAN, at that k-point, the undistorted cell's lowest empty orbital is 61% on N, 26% on Zn and 10% on Ga, counting only what lies within spheres about the atoms, which would miss much of it if it is s-like.", "No self-trapped electron was found. From the likeliest starting structure it spread too far to count as localised in both functionals, even when the forces that it exerts on the atoms were artificially increased. So the trapping energy is given as 0. A large polaron, wider than the cell, isn't ruled out.", "The remaining notes are on the crystal's structure and ground state.", "The crystal lies 12 meV per atom above another structure of this formula, one from our own calculations in space group Pc."]}, "run_times": {"this_property": ["Our DFT code, r²SCAN single point (8 atoms, 5×5×5 k-mesh): 6 s on 4 vCPUs (AMD EPYC).", "Our DFT code, r²SCAN DFPT Γ-point phonons, permittivity and Born charges with their ground state (8 atoms, 5×5×5 k-mesh, further k-points of its own for the field's response): 9 s on 16 vCPUs (AMD EPYC).", "pydefect, finite-size charge corrections: 3 s on 4 vCPUs (AMD EPYC)."]}}